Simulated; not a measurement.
{"formula": "La2WO6", "space_group": "P2_12_12_1", "property": "effective masses", "method": {"name": "r²SCAN without spin–orbit coupling or phonons, as the bare bands' conductivity masses, averaged over each edge's carriers at 300 K", "program": "The DFT code and BoltzTraP2 26.3.1"}, "notes": ["A carrier's mass is the harmonic mean over directions.", "The distance to the next band is the least at one k-point, among the states within 0.1 eV of the edge.", "Spin–orbit coupling on its heavy atoms can change the masses markedly.", "Coordinates of k are in the reciprocal axes of the conventional cell.", "The remaining notes are on the crystal's structure and ground state.", "A crystal with this formula and space group has been made, but this one began from another, predicted structure, and needn't have the same arrangement of atoms.", "In a wide-gap oxide of Ti, V, Nb, Ta, Mo or W, the gap in r²SCAN is typically 0 to 15% below the measured edge of absorption, by our tests."], "caution": "Some of these results are doubtful; see the notes after them.", "values": {"electron_mass_mₑ": 9.3, "electron_masses_by_direction_mₑ": {"along a": 4.2, "along b": 20, "along c": 28}, "electron_density_of_states_mass_mₑ": 12, "effective_density_of_conduction_states_at_300_K_per_cm3": 1e+21, "conduction_bottom_at": "zone-boundary point k = (0, 0.5, 0.5)", "distance_to_the_next_conduction_band_eV": 0.0, "hole_mass_mₑ": 12, "hole_masses_by_direction_mₑ": {"along a": 8.6, "along b": 14, "along c": 18}, "hole_density_of_states_mass_mₑ": 13, "effective_density_of_valence_states_at_300_K_per_cm3": 1.2e+21, "valence_top_at": "zone-boundary point k = (0, 0.5, 0.5)", "distance_to_the_next_valence_band_eV": 0.0}, "structure": {"cell": {"a": 5.473, "b": 9.418, "c": 10.378}, "sites": [["La", "4a", 0.0276, 0.1051, 0.4583], ["La", "4a", 0.0241, 0.2202, 0.8657], ["W", "4a", 0.0413, 0.4963, 0.3555], ["O", "4a", 0.0647, 0.8527, 0.0211], ["O", "4a", 0.1727, 0.9513, 0.2771], ["O", "4a", 0.1803, 0.6343, 0.2455], ["O", "4a", 0.2041, 0.6359, 0.8245], ["O", "4a", 0.2151, 0.1099, 0.0606], ["O", "4a", 0.2526, 0.5884, 0.4897]], "relaxed_in": "r²SCAN", "starting_structure": "a calculated one from the Alexandria database"}, "ground_state": {"method": "r²SCAN", "program": "dft", "energy_above_hull_meV_per_atom": 0, "magnetic_order": "none"}, "notes_on_the_results": {"notes": ["Two bands meet at the conduction bottom.", "Two bands meet at the valence top."], "on_the_method": {"known_error": "We have no test on bands as narrow as its electrons' and holes', whose masses depend strongly on the functional, and whose real carriers often hop as small polarons."}}, "run_times": {"this_property": ["r²SCAN single point with band energies, 5 runs (36 atoms, 24 k-points): from 35 s (bands at 28 k-points) to 4.8 min (bands at 320 k-points) on 16 vCPUs (AMD EPYC), summing to 12 min.", "r²SCAN single point with band energies (36 atoms, 24 k-points, bands at 2 k-points): 43 s on 4 vCPUs (AMD EPYC).", "BoltzTraP2, band interpolation and Boltzmann transport (36 atoms, 19 bands, 243 irreducible k-points): 5 s on 4 vCPUs (Intel Xeon).", "Together these used 3.4 vCPU-hours."]}}